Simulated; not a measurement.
{"formula": "NaInGe2O6", "space_group": "C2/c", "property": "effective masses", "method": {"name": "r²SCAN without spin–orbit coupling or phonons, as the bare bands' conductivity masses, averaged over each edge's carriers at 300 K", "program": "The DFT code and BoltzTraP2 26.3.1", "known_error": "We have no test on bands as narrow as its holes', whose masses depend strongly on the functional, and whose real carriers often hop as small polarons, while in our tests the electrons' masses of 12 semiconductors were 8% off HSE06's."}, "notes": ["A carrier's mass is the harmonic mean over directions.", "The distance to the next band is the least at one k-point, among the states within 0.1 eV of the edge.", "Coordinates of k are in the reciprocal axes of the conventional cell.", "The remaining notes are on the crystal's structure and ground state.", "The gap in r²SCAN is typically 20 to 30% too narrow, by our tests."], "structure": {"cell": {"a": 10.258, "b": 9.156, "c": 5.605, "beta": 107.2}, "sites": [["Na", "4e", 0, 0.1956, 0.25], ["In", "4e", 0, 0.6006, 0.25], ["Ge", "8f", 0.2089, 0.091, 0.7539], ["O", "8f", 0.1124, 0.4169, 0.1435], ["O", "8f", 0.1403, 0.0206, 0.9856], ["O", "8f", 0.1426, 0.2613, 0.6645]], "relaxed_in": "r²SCAN", "starting_structure": "a measured one from the Crystallography Open Database"}, "values": {"electron_mass_mₑ": 0.34, "electron_masses_by_direction_mₑ": {"normal to the bc plane": 0.33, "along c": 0.35, "along b": 0.36}, "electron_density_of_states_mass_mₑ": 0.34, "effective_density_of_conduction_states_at_300_K_per_cm3": 4.9e+18, "conduction_bottom_at": "Γ", "distance_to_the_next_conduction_band_eV": 2.78, "hole_mass_mₑ": 3.9, "hole_masses_by_direction_mₑ": {"along [10−1]": 1.9, "along b": 7.2, "at 24° from the normal to the ab plane": 9.0}, "hole_density_of_states_mass_mₑ": 6.7, "effective_density_of_valence_states_at_300_K_per_cm3": 4.4e+20, "valence_top_at": "zone-boundary point k = (1, 0, 0)", "distance_to_the_next_valence_band_eV": 0.08}, "ground_state": {"method": "r²SCAN", "program": "dft", "energy_above_hull_meV_per_atom": 0, "magnetic_order": "none"}, "run_times": {"this_property": ["r²SCAN single point with band energies, 6 runs (20 atoms, 36 k-points): from 9 s (bands at 51 k-points) to 18 s (bands at 320 k-points) on 16 vCPUs (AMD EPYC), summing to 87 s.", "r²SCAN single point with band energies (20 atoms, 36 k-points, bands at 1 k-point): 13 s on 4 vCPUs (AMD EPYC).", "BoltzTraP2, band interpolation and Boltzmann transport (20 atoms, 7 bands, 501 irreducible k-points): 34 s on 4 vCPUs (AMD EPYC).", "Together these used 26 vCPU-minutes."]}}